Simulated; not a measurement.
{"formula": "Ti4Ge3Si", "space_group": "P2_1/m", "property": "surface energy and work function", "of": {"face": "(0 0 1)", "termination": "Ge, with Ti at 0.90 Å beneath it as cut"}, "method": {"name": "r²SCAN on a slab", "program": "dft", "known_error": "In our r²SCAN tests, work functions were 0.2 eV too low on average and up to 0.7 (37 faces of 16 crystals), and five elements' mean surface energies within 21% of measurement; compounds' are untested."}, "notes": ["The surface stress is rough: in our test on one face of a metal, it went from 0.8 to 1.9 N/m with the mesh and the thickness.", "The cut breaks 31.9 Ti–Ge (2.62 to 2.90 Å), 10.6 Ge–Ge (2.57 Å) and 10.6 Ti–Ti (3.38 Å) bonds per nm², for the two new faces together.", "The slab is bare and stoichiometric. A learned potential (PET-OMat) chose its cut and starting positions, from which r²SCAN relaxed it. A reconstruction may have been missed, and no other thickness was tried."], "values": {"surface_energy_J_per_m2": 2.13, "work_function_eV": 4.84, "tensile_surface_stress_averaged_over_directions_N_per_m": 2.5, "outer_atoms_move_out_from_slab_middle_A": {"Ge": -0.01}}, "structure": {"cell": {"a": 5.078, "b": 3.701, "c": 13.306, "beta": 90.22}, "sites": [["Ti", "2e", 0.1244, 0.25, 0.3367], ["Ti", "2e", 0.1334, 0.25, 0.8349], ["Ti", "2e", 0.3629, 0.25, 0.5926], ["Ti", "2e", 0.3672, 0.25, 0.0892], ["Ge", "2e", 0.6518, 0.25, 0.7735], ["Ge", "2e", 0.8376, 0.25, 0.5248], ["Ge", "2e", 0.8414, 0.25, 0.0261], ["Si", "2e", 0.6491, 0.25, 0.2731]], "relaxed_in": "r²SCAN", "starting_structure": "an ordered model of a disordered alloy, made by putting other elements into a structure from the Materials Project or the Crystallography Open Database and relaxing it with the learned potential PET-OMat", "slab": {"atoms": 16, "thickness_A": 13.3, "surface_cell": {"a": 3.7, "b": 5.08, "gamma": 90.0}}}, "ground_state": {"method": "r²SCAN", "program": "dft", "energy_above_hull_meV_per_atom": 32, "magnetic_order": "none"}, "run_times": {"this_property": ["The learned potential PET-OMat, first guess at the structure, which DFT may not use (16 atoms): 8 s on 4 vCPUs (Intel Xeon).", "The learned potential PET-OMat, screening and relaxations of candidate slabs, 3 runs (at most 112 atoms): from 32 s (1 face) to 3.3 min (15 faces) on 16 vCPUs, summing to 4.8 min.", "r²SCAN relaxation in a fixed cell, 4 runs (cell with vacuum, 5 steps): from 18 s (16 atoms, 80 k-points) to 1.9 min (80 atoms, 16 k-points) on 16 vCPUs (AMD EPYC), summing to 4.2 min.", "r²SCAN single point, 7 runs: from 21 s (16 atoms, 165 k-points, cell with vacuum) to 1.7 min (80 atoms, 33 k-points, cell with vacuum) on 16 vCPUs, summing to 6.1 min.", "Together these used 4.0 vCPU-hours.", "These runs were for 4 cuts of its faces together."]}}